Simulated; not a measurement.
{"material": "amorphous Sn₀.₇Al₀.₃O₁.₈₅ on Si", "family": "amorphous insulators on silicon, germanium and other cubic channels", "design": {"channel": "Si", "host": "Sn", "guest": "Al", "share": 0.3, "nitrogen": 0}, "what": "one periodic stack of amorphous Sn₀.₇Al₀.₃O₁.₈₅ and Si(001), with two interfaces", "formula": "Al14Sn32O101Si88", "method": "A stack is periodic, with two abrupt interfaces on Si(001), and has no native oxide, interlayer, hydrogen or fixed charge. The insulator has just enough extra anions to take the electrons of the faces' cut bonds. The insulator was melted and quenched between the faces by the learned potential PET-MAD, with every mass set to 25 u, under restraints that keep the channel whole, its back bonds free of anions, the anions apart and the film unpolarised. Then r²SCAN relaxed it for up to about eight steps at one k-point, with the channel's inner planes held, and lined up the two sides by the potentials at their atoms. The insulator's edges are medians over 6 cells of the glass alone, which PET-MAD quenched and r²SCAN relaxed. They are from PBE0 with 1/ε∞ of exact exchange, in one snapshot of PET-MAD's zero-point and 300 K vibrations. The channel's edges are HSE06's at r²SCAN's lattice, with the valence edge raised as spin–orbit coupling raises r²SCAN's. The code is our DFT code, but for the channel's lattice and spin–orbit shift and the glass's ε∞, which are VASP's.", "check_against_measurements": {"summary": "This method failed its check, against internal photoemission from one group on 12 channels and photoemission from seven groups on silicon. Between channels, a change in the insulator's conduction edge over the channel's valence edge was 0.68 eV off (root mean square), where 0.5 was allowed and predicting no change gives 0.70. A change of insulator was 0.69 eV off for electrons, against 0.64, and 0.87 for holes, against 0.92. Without silica, both were about twice as far off as predicting no change. Against internal photoemission, the conduction edges of insulators other than silica lay 0.5 eV too low on silicon, on average, and 0.5 eV too high on germanium. Barriers for holes were 0.7 eV too high on average, and Al₂O₃'s and HfO₂'s on silicon 0.9 to 2.3 eV too high. Nine of the alloy channels weren't compared, SiGe among them. The channel's gap, which the barrier for electrons subtracts, is unchecked, as are the density, the permittivity and the bonds.", "properties": {}}, "caveats": ["The potential feels no long-range field, and it sets where the ions near the interface end up, and so the interface's dipole. Melting eight pairs again in r²SCAN moved their mean barriers by up to 0.7 eV, and the standard errors leave that out.", "A stack has a gap if r²SCAN gives it over 0.3 eV at its one k-point. The others are averaged in, and the mean is unsound if they are the majority.", "By our own rule, a cell is partly crystallised if its cations' strongest Bragg peak is over half a perfect crystal's. Glassy ones have 0.15 to 0.4 of it, and some lie between.", "The hybrid's gaps of these glasses can miss those of real films by about 2 eV either way. Silica's is 9.9 eV against a measured 8.9 (Afanas'ev and Stesmans, 2000)."], "this_stack": {"electron_barrier_ev": null, "hole_barrier_ev": null, "r2scan_gap_at_one_k_point_ev": 0.089}, "mean_of_all_stacks": {"electron_barrier_ev": null, "hole_barrier_ev": null, "percent_with_a_gap": 20.0}, "partly_crystallised": false, "strongest_bragg_peak_of_the_cations": 0.303, "mean_atom_of_the_channel_faces": {"bonds_to_insulator_anions": 2.188, "bonds_to_insulator_cations": 0.0, "bonds_along_the_face": 0.0, "share_with_under_four_bonds": 0.0}, "largest_force_left_ev_angstrom": 0.062, "quench_ps": 14.1, "structure_from_learned_potential": {"lattice_angstrom": [[10.88, 0.0, 0.0], [0.0, 10.88, 0.0], [0.0, 0.0, 32.545]], "sites_fractional": [["Si", 0.0377, 0.0001, 0.4253], ["Si", 0.2741, 0.2956, 0.4199], ["Si", 0.0127, 0.5188, 0.4137], ["Si", 0.2232, 0.7256, 0.4191], ["Si", 0.5088, 0.0263, 0.4188], ["Si", 0.7313, 0.2221, 0.4233], ["Si", 0.5003, 0.5037, 0.4209], ["Si", 0.7241, 0.7141, 0.4163], ["Si", 0.1267, 0.379, 0.3734], ["Si", 0.3684, 0.1352, 0.3772], ["Si", 0.1243, 0.8696, 0.3747], ["Si", 0.3745, 0.6271, 0.3766], ["Si", 0.6285, 0.3707, 0.3787], ["Si", 0.8893, 0.1232, 0.3814], ["Si", 0.6251, 0.8785, 0.3789], ["Si", 0.8736, 0.6269, 0.3721], ["Si", 0.999, 0.2496, 0.3352], ["Si", 0.2504, 0.001, 0.3356], ["Si", 0.9991, 0.7514, 0.3326], ["Si", 0.2529, 0.5037, 0.3335], ["Si", 0.5011, 0.2515, 0.3351], ["Si", 0.7565, 0.0016, 0.3373], ["Si", 0.5004, 0.7545, 0.3357], ["Si", 0.7485, 0.4948, 0.3345], ["Si", 0.125, 0.125, 0.2925], ["Si", 0.375, 0.375, 0.2925], ["Si", 0.125, 0.625, 0.2925], ["Si", 0.375, 0.875, 0.2925], ["Si", 0.625, 0.125, 0.2925], ["Si", 0.875, 0.375, 0.2925], ["Si", 0.625, 0.625, 0.2925], ["Si", 0.875, 0.875, 0.2925], ["Si", 0.0, 0.0, 0.2507], ["Si", 0.25, 0.25, 0.2507], ["Si", 0.0, 0.5, 0.2507], ["Si", 0.25, 0.75, 0.2507], ["Si", 0.5, 0.0, 0.2507], ["Si", 0.75, 0.25, 0.2507], ["Si", 0.5, 0.5, 0.2507], ["Si", 0.75, 0.75, 0.2507], ["Si", 0.125, 0.375, 0.2089], ["Si", 0.375, 0.125, 0.2089], ["Si", 0.125, 0.875, 0.2089], ["Si", 0.375, 0.625, 0.2089], ["Si", 0.625, 0.375, 0.2089], ["Si", 0.875, 0.125, 0.2089], ["Si", 0.625, 0.875, 0.2089], ["Si", 0.875, 0.625, 0.2089], ["Si", 0.0, 0.25, 0.1671], ["Si", 0.25, 0.0, 0.1671], ["Si", 0.0, 0.75, 0.1671], ["Si", 0.25, 0.5, 0.1671], ["Si", 0.5, 0.25, 0.1671], ["Si", 0.75, 0.0, 0.1671], ["Si", 0.5, 0.75, 0.1671], ["Si", 0.75, 0.5, 0.1671], ["Si", 0.125, 0.125, 0.1254], ["Si", 0.375, 0.375, 0.1254], ["Si", 0.125, 0.625, 0.1254], ["Si", 0.375, 0.875, 0.1254], ["Si", 0.625, 0.125, 0.1254], ["Si", 0.875, 0.375, 0.1254], ["Si", 0.625, 0.625, 0.1254], ["Si", 0.875, 0.875, 0.1254], ["Si", 0.0028, 0.9969, 0.0821], ["Si", 0.25, 0.2544, 0.0813], ["Si", 0.9991, 0.4986, 0.0842], ["Si", 0.2508, 0.7498, 0.0847], ["Si", 0.4984, 0.0065, 0.0831], ["Si", 0.7517, 0.2473, 0.082], ["Si", 0.5025, 0.4966, 0.0825], ["Si", 0.7485, 0.7534, 0.0811], ["Si", 0.1296, 0.3883, 0.0404], ["Si", 0.3829, 0.136, 0.039], ["Si", 0.128, 0.8676, 0.0409], ["Si", 0.3822, 0.6334, 0.0435], ["Si", 0.6191, 0.365, 0.04], ["Si", 0.8861, 0.1269, 0.0395], ["Si", 0.6289, 0.8921, 0.0402], ["Si", 0.8699, 0.615, 0.0414], ["Si", 0.9895, 0.2781, 0.9973], ["Si", 0.2713, 0.9829, 0.0004], ["Si", 0.0144, 0.7187, 1.0], ["Si", 0.2559, 0.5403, 0.993], ["Si", 0.5253, 0.2085, 0.9776], ["Si", 0.7414, 0.0313, 0.9951], ["Si", 0.4839, 0.7833, 0.001], ["Si", 0.7642, 0.4692, 0.9973], ["O", 0.1027, 0.7585, 0.7462], ["O", 0.525, 0.3269, 0.9435], ["O", 0.1406, 0.7261, 0.646], ["O", 0.4503, 0.0978, 0.9558], ["O", 0.2069, 0.2813, 0.4629], ["O", 0.2162, 0.5017, 0.8948], ["O", 0.554, 0.264, 0.7667], ["O", 0.8766, 0.3738, 0.9887], ["O", 0.2848, 0.2302, 0.9052], ["O", 0.8738, 0.7758, 0.6303], ["O", 0.5832, 0.3792, 0.8457], ["Sn", 0.788, 0.7036, 0.5201], ["Sn", 0.2799, 0.9445, 0.4915], ["O", 0.2833, 0.3902, 0.5407], ["O", 0.7947, 0.8137, 0.7138], ["Sn", 0.6314, 0.2732, 0.5813], ["O", 0.6229, 0.649, 0.7028], ["Sn", 0.9992, 0.6625, 0.611], ["O", 0.2873, 0.4292, 0.6239], ["Sn", 0.5648, 0.5215, 0.6604], ["O", 0.6648, 0.1577, 0.9833], ["O", 0.9038, 0.6652, 0.7946], ["O", 0.3694, 0.8735, 0.987], ["Sn", 0.6652, 0.4224, 0.9029], ["O", 0.4338, 0.9026, 0.5361], ["Sn", 0.3572, 0.3984, 0.9207], ["O", 0.617, 0.6131, 0.4132], ["Al", 0.4285, 0.2797, 0.7345], ["Sn", 0.2723, 0.6207, 0.6255], ["O", 0.5522, 0.7253, 0.8515], ["O", 0.9076, 0.035, 0.7627], ["O", 0.167, 0.0336, 0.4466], ["Sn", 0.7525, 0.6704, 0.7521], ["Al", 0.3978, 0.3823, 0.5795], ["O", 0.1542, 0.6854, 0.823], ["O", 0.9979, 0.1703, 0.5161], ["O", 0.0792, 0.317, 0.6988], ["O", 0.0341, 0.2337, 0.9526], ["O", 0.3677, 0.5815, 0.8094], ["O", 0.0049, 0.2867, 0.7822], ["Sn", 0.65, 0.8944, 0.8454], ["Al", 0.152, 0.3477, 0.7706], ["O", 0.5285, 0.4107, 0.614], ["O", 0.5028, 0.386, 0.7004], ["O", 0.2813, 0.3994, 0.9763], ["O", 0.9391, 0.7763, 0.9632], ["O", 0.6488, 0.544, 0.7767], ["O", 0.9372, 0.9571, 0.4584], ["O", 0.2704, 0.2703, 0.7416], ["O", 0.7834, 0.7357, 0.4606], ["O", 0.4748, 0.1516, 0.702], ["Sn", 0.1736, 0.2481, 0.5226], ["O", 0.3066, 0.1062, 0.5246], ["O", 0.9325, 0.6606, 0.5519], ["O", 0.0111, 0.4937, 0.6427], ["Sn", 0.5542, 0.5536, 0.827], ["Sn", 0.7122, 0.7922, 0.6551], ["O", 0.1417, 0.5815, 0.5814], ["O", 0.6237, 0.1822, 0.6383], ["Sn", 0.9058, 0.3996, 0.6835], ["Al", 0.4355, 0.0588, 0.5586], ["O", 0.769, 0.0303, 0.8569], ["O", 0.0509, 0.7104, 0.8915], ["Al", 0.1789, 0.183, 0.706], ["O", 0.8023, 0.893, 0.5277], ["Sn", 0.9672, 0.9868, 0.5191], ["Sn", 0.6106, 0.2007, 0.8211], ["O", 0.141, 0.0438, 0.7251], ["O", 0.4136, 0.9859, 0.6083], ["Sn", 0.4039, 0.0703, 0.8979], ["Sn", 0.1221, 0.1251, 0.9148], ["Al", 0.5904, 0.5146, 0.5136], ["O", 0.5238, 0.1735, 0.8724], ["O", 0.4324, 0.9794, 0.4569], ["O", 0.4846, 0.5297, 0.8953], ["O", 0.901, 0.5537, 0.7239], ["O", 0.7129, 0.5143, 0.9534], ["Sn", 0.4605, 0.7266, 0.9067], ["Sn", 0.1753, 0.5513, 0.5204], ["Sn", 0.277, 0.7282, 0.7773], ["Sn", 0.1566, 0.8508, 0.8583], ["O", 0.8767, 0.0584, 0.5756], ["O", 0.234, 0.0132, 0.8781], ["Al", 0.8797, 0.8723, 0.9267], ["O", 0.997, 0.9706, 0.9047], ["O", 0.7791, 0.9659, 0.9532], ["Sn", 0.5142, 0.7783, 0.5761], ["Al", 0.9367, 0.2099, 0.5827], ["O", 0.7399, 0.5517, 0.8627], ["Al", 0.1831, 0.6457, 0.9214], ["O", 0.4058, 0.6328, 0.6695], ["O", 0.386, 0.3918, 0.4187], ["O", 0.5388, 0.3851, 0.5412], ["O", 0.28, 0.7591, 0.8951], ["Sn", 0.1283, 0.3328, 0.633], ["O", 0.4113, 0.7787, 0.7444], ["Sn", 0.8773, 0.3739, 0.5021], ["Sn", 0.4258, 0.1273, 0.6439], ["O", 0.9977, 0.4845, 0.8478], ["Sn", 0.1956, 0.5095, 0.834], ["O", 0.5616, 0.8731, 0.6792], ["O", 0.9377, 0.4539, 0.4492], ["O", 0.6211, 0.1216, 0.4301], ["O", 0.7743, 0.2624, 0.4686], ["Sn", 0.0685, 0.9376, 0.7662], ["O", 0.1171, 0.6212, 0.9756], ["O", 0.2325, 0.8976, 0.8003], ["O", 0.6073, 0.6746, 0.5331], ["O", 0.8096, 0.3006, 0.5606], ["O", 0.0099, 0.1675, 0.8624], ["O", 0.5031, 0.5142, 0.4703], ["O", 0.2005, 0.0295, 0.9604], ["O", 0.7898, 0.2394, 0.8063], ["O", 0.7011, 0.8224, 0.7879], ["Sn", 0.8963, 0.6478, 0.8576], ["Al", 0.0172, 0.6187, 0.7571], ["Sn", 0.9163, 0.3189, 0.8453], ["O", 0.4251, 0.217, 0.5872], ["O", 0.1273, 0.9083, 0.5264], ["O", 0.1156, 0.622, 0.4279], ["O", 0.6099, 0.0989, 0.555], ["O", 0.323, 0.6133, 0.9527], ["O", 0.8211, 0.2589, 0.7184], ["O", 0.2235, 0.3417, 0.819], ["O", 0.2493, 0.1906, 0.6574], ["O", 0.2709, 0.7835, 0.461], ["Al", 0.7309, 0.9897, 0.5661], ["O", 0.7254, 0.4152, 0.6674], ["Al", 0.8848, 0.1942, 0.7639], ["O", 0.811, 0.7998, 0.8813], ["O", 0.0445, 0.4004, 0.5242], ["Al", 0.9258, 0.0243, 0.858], ["O", 0.3838, 0.6536, 0.5786], ["O", 0.6161, 0.6628, 0.6216], ["Sn", 0.6965, 0.9706, 0.7454], ["O", 0.5851, 0.023, 0.8038], ["O", 0.5026, 0.9119, 0.8898], ["O", 0.1363, 0.5121, 0.7665], ["O", 0.9433, 0.2672, 0.635], ["Al", 0.4844, 0.7466, 0.6998], ["O", 0.6569, 0.8815, 0.5971], ["O", 0.1059, 0.2294, 0.5822], ["O", 0.7544, 0.5114, 0.5085], ["O", 0.55, 0.7375, 0.9588], ["O", 0.0081, 0.9176, 0.8263], ["Sn", 0.6466, 0.2582, 0.6959], ["O", 0.8034, 0.3093, 0.8926]]}, "structure_after_r2scan": {"lattice_angstrom": [[10.88, 0.0, 0.0], [0.0, 10.88, 0.0], [0.0, 0.0, 32.545]], "sites_fractional": [["Si", 0.0316, 0.9964, 0.4254], ["Si", 0.2717, 0.2911, 0.4203], ["Si", 0.0108, 0.5173, 0.4142], ["Si", 0.2215, 0.7219, 0.419], ["Si", 0.5063, 0.0226, 0.4199], ["Si", 0.7281, 0.218, 0.423], ["Si", 0.4972, 0.4998, 0.4224], ["Si", 0.7219, 0.7098, 0.4165], ["Si", 0.1246, 0.3771, 0.3744], ["Si", 0.3672, 0.1318, 0.3778], ["Si", 0.1226, 0.8673, 0.3753], ["Si", 0.3725, 0.6251, 0.3767], ["Si", 0.627, 0.3682, 0.3787], ["Si", 0.8871, 0.1218, 0.3814], ["Si", 0.6225, 0.8757, 0.3797], ["Si", 0.8715, 0.6236, 0.3724], ["Si", 0.9983, 0.2485, 0.3354], ["Si", 0.2489, 0.9998, 0.3358], ["Si", 0.9974, 0.7491, 0.3331], ["Si", 0.2509, 0.5014, 0.3341], ["Si", 0.4986, 0.2493, 0.3355], ["Si", 0.754, 0.9991, 0.3377], ["Si", 0.4993, 0.7523, 0.336], ["Si", 0.7465, 0.493, 0.3345], ["Si", 0.125, 0.125, 0.2925], ["Si", 0.375, 0.375, 0.2925], ["Si", 0.125, 0.625, 0.2925], ["Si", 0.375, 0.875, 0.2925], ["Si", 0.625, 0.125, 0.2925], ["Si", 0.875, 0.375, 0.2925], ["Si", 0.625, 0.625, 0.2925], ["Si", 0.875, 0.875, 0.2925], ["Si", 0.0, 0.0, 0.2507], ["Si", 0.25, 0.25, 0.2507], ["Si", 0.0, 0.5, 0.2507], ["Si", 0.25, 0.75, 0.2507], ["Si", 0.5, 0.0, 0.2507], ["Si", 0.75, 0.25, 0.2507], ["Si", 0.5, 0.5, 0.2507], ["Si", 0.75, 0.75, 0.2507], ["Si", 0.125, 0.375, 0.2089], ["Si", 0.375, 0.125, 0.2089], ["Si", 0.125, 0.875, 0.2089], ["Si", 0.375, 0.625, 0.2089], ["Si", 0.625, 0.375, 0.2089], ["Si", 0.875, 0.125, 0.2089], ["Si", 0.625, 0.875, 0.2089], ["Si", 0.875, 0.625, 0.2089], ["Si", 0.0, 0.25, 0.1671], ["Si", 0.25, 0.0, 0.1671], ["Si", 0.0, 0.75, 0.1671], ["Si", 0.25, 0.5, 0.1671], ["Si", 0.5, 0.25, 0.1671], ["Si", 0.75, 0.0, 0.1671], ["Si", 0.5, 0.75, 0.1671], ["Si", 0.75, 0.5, 0.1671], ["Si", 0.125, 0.125, 0.1254], ["Si", 0.375, 0.375, 0.1254], ["Si", 0.125, 0.625, 0.1254], ["Si", 0.375, 0.875, 0.1254], ["Si", 0.625, 0.125, 0.1254], ["Si", 0.875, 0.375, 0.1254], ["Si", 0.625, 0.625, 0.1254], ["Si", 0.875, 0.875, 0.1254], ["Si", 0.0024, 0.9961, 0.0826], ["Si", 0.2493, 0.2567, 0.0805], ["Si", 0.9984, 0.4978, 0.0842], ["Si", 0.2518, 0.7481, 0.0847], ["Si", 0.4973, 0.0078, 0.0823], ["Si", 0.7568, 0.2415, 0.0835], ["Si", 0.4976, 0.4998, 0.0834], ["Si", 0.7473, 0.7533, 0.0819], ["Si", 0.1299, 0.392, 0.0394], ["Si", 0.3791, 0.1363, 0.0369], ["Si", 0.1247, 0.8645, 0.0418], ["Si", 0.3831, 0.6337, 0.0423], ["Si", 0.6362, 0.3788, 0.0469], ["Si", 0.8871, 0.125, 0.0393], ["Si", 0.628, 0.8893, 0.0407], ["Si", 0.8679, 0.6158, 0.0426], ["Si", 0.9892, 0.2778, 0.9992], ["Si", 0.2659, 0.9771, 0.0017], ["Si", 0.0111, 0.7171, 0.0008], ["Si", 0.254, 0.5382, 0.9947], ["Si", 0.512, 0.1866, 0.9757], ["Si", 0.736, 0.0298, 0.998], ["Si", 0.4839, 0.783, 0.0014], ["Si", 0.7661, 0.4689, 0.9984], ["O", 0.0897, 0.7486, 0.7468], ["O", 0.519, 0.3095, 0.9434], ["O", 0.139, 0.7183, 0.6449], ["O", 0.4599, 0.074, 0.9491], ["O", 0.2054, 0.2761, 0.4641], ["O", 0.2081, 0.4931, 0.8964], ["O", 0.5542, 0.2544, 0.7647], ["O", 0.8768, 0.3739, 0.9889], ["O", 0.2726, 0.2162, 0.9084], ["O", 0.8717, 0.754, 0.6355], ["O", 0.5861, 0.365, 0.8475], ["Sn", 0.786, 0.693, 0.5191], ["Sn", 0.274, 0.9391, 0.4902], ["O", 0.28, 0.3797, 0.5415], ["O", 0.7873, 0.8013, 0.7149], ["Sn", 0.6293, 0.2623, 0.5816], ["O", 0.6127, 0.6333, 0.7052], ["Sn", 0.9974, 0.6518, 0.6108], ["O", 0.2842, 0.4188, 0.6247], ["Sn", 0.5587, 0.5082, 0.6613], ["O", 0.6526, 0.1554, 0.989], ["O", 0.8939, 0.654, 0.7957], ["O", 0.3664, 0.8705, 0.9886], ["Sn", 0.6612, 0.4122, 0.9054], ["O", 0.4328, 0.8918, 0.5376], ["Sn", 0.3497, 0.383, 0.9201], ["O", 0.6136, 0.6093, 0.4161], ["Al", 0.4218, 0.2675, 0.7343], ["Sn", 0.2684, 0.6096, 0.6249], ["O", 0.5468, 0.7117, 0.854], ["O", 0.8933, 0.0217, 0.7629], ["O", 0.1578, 0.032, 0.4493], ["Sn", 0.7433, 0.6548, 0.7528], ["Al", 0.3956, 0.3718, 0.5794], ["O", 0.1424, 0.675, 0.8231], ["O", 0.9942, 0.1588, 0.5196], ["O", 0.0732, 0.3083, 0.6991], ["O", 0.032, 0.2317, 0.954], ["O", 0.3592, 0.5733, 0.8118], ["O", 0.0014, 0.2728, 0.7834], ["Sn", 0.6393, 0.8821, 0.8445], ["Al", 0.1466, 0.3384, 0.7719], ["O", 0.5265, 0.4021, 0.6138], ["O", 0.4946, 0.3728, 0.7], ["O", 0.2862, 0.3999, 0.9761], ["O", 0.9321, 0.7733, 0.9643], ["O", 0.641, 0.5315, 0.7799], ["O", 0.9299, 0.9536, 0.4588], ["O", 0.2643, 0.2615, 0.7428], ["O", 0.7861, 0.7294, 0.4606], ["O", 0.4652, 0.1378, 0.7028], ["Sn", 0.1714, 0.2367, 0.523], ["O", 0.302, 0.0944, 0.5262], ["O", 0.9269, 0.6538, 0.5532], ["O", 0.0082, 0.4861, 0.644], ["Sn", 0.5453, 0.5401, 0.8299], ["Sn", 0.7066, 0.7819, 0.6554], ["O", 0.1387, 0.5701, 0.581], ["O", 0.6178, 0.1746, 0.6398], ["Sn", 0.9003, 0.3877, 0.6829], ["Al", 0.431, 0.047, 0.5595], ["O", 0.753, 0.0234, 0.858], ["O", 0.0427, 0.7016, 0.8921], ["Al", 0.1718, 0.1752, 0.7068], ["O", 0.798, 0.8817, 0.5289], ["Sn", 0.9629, 0.9752, 0.5187], ["Sn", 0.6053, 0.1901, 0.82], ["O", 0.1293, 0.0397, 0.7281], ["O", 0.4085, 0.9759, 0.6097], ["Sn", 0.3882, 0.0597, 0.8941], ["Sn", 0.1089, 0.1137, 0.9172], ["Al", 0.5877, 0.504, 0.5143], ["O", 0.4652, 0.17, 0.8564], ["O", 0.4312, 0.9791, 0.4593], ["O", 0.4778, 0.5157, 0.8959], ["O", 0.8905, 0.5401, 0.7255], ["O", 0.7047, 0.5088, 0.9553], ["Sn", 0.449, 0.7169, 0.9085], ["Sn", 0.173, 0.5374, 0.5194], ["Sn", 0.2652, 0.7162, 0.7778], ["Sn", 0.1447, 0.8406, 0.8583], ["O", 0.8723, 0.047, 0.577], ["O", 0.2164, 0.0021, 0.8786], ["Al", 0.8648, 0.8676, 0.9289], ["O", 0.9817, 0.9645, 0.9066], ["O", 0.7684, 0.966, 0.9551], ["Sn", 0.512, 0.7675, 0.5757], ["Al", 0.9359, 0.1984, 0.5808], ["O", 0.7346, 0.5426, 0.8659], ["Al", 0.1767, 0.6394, 0.9224], ["O", 0.3991, 0.6201, 0.67], ["O", 0.3845, 0.3872, 0.42], ["O", 0.5367, 0.3728, 0.5414], ["O", 0.2714, 0.7499, 0.8931], ["Sn", 0.1243, 0.3237, 0.6331], ["O", 0.3977, 0.7663, 0.7443], ["Sn", 0.8752, 0.3675, 0.5014], ["Sn", 0.4193, 0.1189, 0.6443], ["O", 0.989, 0.4751, 0.8493], ["Sn", 0.1865, 0.5014, 0.8358], ["O", 0.5597, 0.8614, 0.6833], ["O", 0.9382, 0.4563, 0.4514], ["O", 0.6181, 0.1186, 0.4311], ["O", 0.7727, 0.2566, 0.4686], ["Sn", 0.0563, 0.9265, 0.7667], ["O", 0.1131, 0.6194, 0.9764], ["O", 0.221, 0.8859, 0.8007], ["O", 0.6071, 0.6636, 0.5348], ["O", 0.8058, 0.2903, 0.5608], ["O", 0.9982, 0.1581, 0.8642], ["O", 0.4974, 0.5098, 0.472], ["O", 0.1926, 0.017, 0.961], ["O", 0.7854, 0.2288, 0.8068], ["O", 0.6876, 0.808, 0.7874], ["Sn", 0.8874, 0.6401, 0.8589], ["Al", 0.0068, 0.6071, 0.7579], ["Sn", 0.9089, 0.3095, 0.8463], ["O", 0.4207, 0.207, 0.5881], ["O", 0.1234, 0.8985, 0.5266], ["O", 0.1142, 0.6194, 0.4285], ["O", 0.6059, 0.0875, 0.5569], ["O", 0.3175, 0.6169, 0.9523], ["O", 0.8184, 0.2479, 0.7189], ["O", 0.2165, 0.3347, 0.8206], ["O", 0.2433, 0.1815, 0.6585], ["O", 0.2709, 0.7768, 0.4616], ["Al", 0.7279, 0.9791, 0.5669], ["O", 0.7188, 0.4038, 0.6696], ["Al", 0.8806, 0.1834, 0.7642], ["O", 0.8021, 0.7945, 0.882], ["O", 0.0406, 0.389, 0.5255], ["Al", 0.9116, 0.0161, 0.8597], ["O", 0.3843, 0.6401, 0.5796], ["O", 0.6101, 0.6534, 0.6239], ["Sn", 0.6901, 0.9555, 0.7441], ["O", 0.5871, 0.0128, 0.8005], ["O", 0.4891, 0.9044, 0.8853], ["O", 0.1277, 0.5024, 0.7672], ["O", 0.9395, 0.2593, 0.6341], ["Al", 0.4769, 0.7325, 0.7008], ["O", 0.6548, 0.8719, 0.5992], ["O", 0.1059, 0.2191, 0.5831], ["O", 0.7516, 0.5024, 0.51], ["O", 0.5477, 0.7405, 0.9579], ["O", 0.9963, 0.9112, 0.8275], ["Sn", 0.6413, 0.2438, 0.698], ["O", 0.7978, 0.2984, 0.8941]]}, "definitions": "The barrier for holes is the channel's valence edge less the insulator's, and that for electrons is the insulator's conduction edge less the channel's. By our own rule, the glass's valence edge passes over one filled level for every 20 anions, which in oxides usually puts it 0.2 to 0.7 eV under the highest, and with nitrogen can put it further. Its conduction edge passes over up to as many empty levels that are spread over fewer than ten atoms.", "notes_on_the_results": {"why_null": "Most of this design's stacks have no gap, so charge can cross their interfaces and pin the line-up. The mean barriers are left null, as are those of each stack with no gap."}, "run_times": ["r²SCAN and HSE06 on the channel's crystal in our DFT code (8 atoms): 26 s on 16 vCPUs (Intel Xeon).", "melt, quench and vibrations of the glass with PET-MAD, 6 runs (114 atoms): 1,437 to 2,734 s each on 4 vCPUs (AMD EPYC, Intel Xeon).", "r²SCAN relaxation of the glass in our DFT code, 6 runs (114 atoms): 235 to 470 s each on 16 vCPUs (AMD EPYC, Intel Xeon).", "levels of the glass in our DFT code, once with HSE06 and twice with dielectric-dependent PBE0, 6 runs (114 atoms): 297 to 503 s each on 16 vCPUs (AMD EPYC, Intel Xeon).", "melt and quench of the insulator on the channel with PET-MAD, 10 runs (235 atoms): 622 to 3,189 s each on 16 vCPUs (AMD EPYC, Intel Xeon).", "r²SCAN relaxation of the stack in our DFT code, 10 runs (235 atoms): 167 to 335 s each on 16 vCPUs (AMD EPYC, Intel Xeon)."]}